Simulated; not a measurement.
{"formula": "Mn2Fe4Ge2C", "space_group": "Fmmm", "property": "orbital make-up of the electronic states", "method": {"name": "r²SCAN, with Löwdin's projections of the states", "program": "our DFT code", "known_error": "In our tests on 61 crystals, our DFT code and VASP agreed within 0.05 eV on a centre and 1 point on a share nine times in ten, but another choice of orbitals often changes a share by 10 to 60% of itself, and typically moves a centre by 0.1 eV, or by 0.3 for an early metal's d and 0.7 for a metal's p."}, "notes": ["Our DFT code projects the states on free atoms' orbitals, made orthogonal by Löwdin's method, and our own script averages over energy, so counts and shares are approximate.", "A shell's centre is the mean energy of the middle 80% of its filled states, over all its element's atoms, and its marks are the means around their 10% and 90% points. Its count includes its share of the bonds, so a formally empty shell has one too.", "Energies are from the Fermi level, and states are counted down to −12 eV, or −17 for Ge 4s, Ge 4p and C 2p. A shell may have gaps between its marks, so its centre is a mean and needn't be a level. Weight in a distant band can pull a mark far out, and the centre too.", "Densities of states are of both spins, and are converged to about 5%, except beside narrow peaks and in dips. Those at the Fermi level are averaged over about 0.1 eV, so beside a steep edge they take in its tail.", "The rest of the states lies in shells that aren't named, such as most elements' outer s, or in no orbital, as between the atoms. Most metals' empty p shells aren't projected on, so their neighbours' counts and shares take in part of that weight.", "The remaining notes are on the crystal's structure and ground state.", "r²SCAN puts the magnetic metals Cr, Fe and Co too low in energy beside many of their compounds, so one that has been made can seem unstable, most of all where that element is among its competing phases.", "r²SCAN can give a metal moments that are too large, or that the real one lacks, and can choose the wrong order."], "caution": "The crystal's structure or ground state is in some doubt; see the notes after the results.", "values": {"filled_shells": {"Mn 3d": {"electrons_per_atom": 5.7, "centre_eV": -2.78, "lower_mark_eV": -5.2, "upper_mark_eV": -0.9}, "Fe 3d": {"electrons_per_atom": 6.7, "centre_eV": -2.7, "lower_mark_eV": -5.0, "upper_mark_eV": -0.8}, "Ge 4s": {"electrons_per_atom": 1.5, "centre_eV": -9.74, "lower_mark_eV": -10.8, "upper_mark_eV": -4.9}, "Ge 4p": {"electrons_per_atom": 3.3, "centre_eV": -4.13, "lower_mark_eV": -6.8, "upper_mark_eV": -1.2}, "C 2p": {"electrons_per_atom": 3.6, "centre_eV": -5.06, "lower_mark_eV": -6.9, "upper_mark_eV": -1.6}}, "states_at_the_fermi_level_per_eV_per_atom": 0.4, "mean_states_per_eV_per_atom_in_ranges_from_the_fermi_level": {"−1.5 to 0 eV": 0.79, "−0.3 to 0 eV": 0.4, "0 to 0.3 eV": 0.41, "0 to 1.5 eV": 0.62}, "shares_at_the_fermi_level_percent": {"Fe 3d": 53, "Mn 3d": 27, "Ge 4p": 9, "C 2p": 3, "Ge 4s": 1, "the rest": 7}, "states_at_the_fermi_level_per_eV_per_atom_of_its_element": {"Mn 3d": 0.48, "Fe 3d": 0.47, "Ge 4s": 0.016, "Ge 4p": 0.17, "C 2p": 0.12}}, "structure": {"cell": {"a": 6.829, "b": 7.786, "c": 8.187}, "sites": [["Mn", "8i", 0, 0, 0.2389], ["Fe", "8g", 0.2897, 0, 0], ["Fe", "8h", 0, 0.2473, 0], ["Ge", "8f", 0.25, 0.25, 0.25], ["C", "4a", 0, 0, 0]], "relaxed_in": "r²SCAN", "starting_structure": "a calculated one from the Alexandria database"}, "ground_state": {"method": "r²SCAN", "program": "our DFT code", "energy_above_hull_meV_per_atom": 135, "magnetic_order": "antiferromagnetic"}, "notes_on_the_results": {"notes": ["Within 1.5 eV of the Fermi level the density of states, per eV and atom and averaged over about 0.1 eV, is highest (1.18) at −1.40 eV. It stays above half of that from −2.73 to −0.33 eV, which reaches beyond those 1.5 eV. Within 1.5 eV of the Fermi level it is lowest (0.38) at −0.10 eV.", "The remaining notes are on the crystal's structure and ground state.", "The crystal's relaxation began in space group I4/mmm with 9 atoms in the primitive cell, and didn't keep that symmetry.", "Against the structure on which the magnetic orders were first compared, the lowest one's relaxation strains the crystal by up to 7.2% and shifts atoms by up to 0.18 Å."]}, "run_times": {"this_property": ["Our DFT code, r²SCAN single point with density of states (18 atoms, 245 k-points, 1,440-point k-mesh for the density of states, spin-polarised): 2.2 min on 16 vCPUs (AMD EPYC)."]}}